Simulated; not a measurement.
{"formula": "KTl2NpBr6", "space_group": "P2_1/c", "property": "effective masses", "method": {"name": "r²SCAN+rVV10 without spin–orbit coupling or phonons, as the bare bands' conductivity masses, averaged over each edge's carriers at 300 K", "program": "The DFT code and BoltzTraP2 26.3.1"}, "notes": ["A carrier's mass is the harmonic mean over directions.", "The distance to the next band is the least at one k-point, among the states within 0.1 eV of the edge.", "A density-of-states mass is that of one band with both spins which would hold as many carriers.", "The moments are held in their order, which a real crystal may have lost at 300 K. Another order, even of nearly the same energy, can halve or double a heavy mass.", "Values are capped at 50 mₑ. A heavier mass is only rough, and the interpolation's noise can make it far too light.", "In reality an actinide's 5f bands are much changed by spin–orbit coupling and by correlation, which are left out, so the figures for any edge that is made of them are only a rough guide.", "The remaining notes are on the crystal's structure and ground state.", "A partly filled 5f shell has several states in r²SCAN, and a calculation can end in one that is up to 0.1 eV per atom above the lowest, with another gap and another ranking of the magnetic orders.", "The ground state's moments on neptunium are the spins alone, without the orbital moments that spin–orbit coupling brings. The real moments on neptunium, and their order, may be quite different, or they may vanish.", "r²SCAN puts the filled 5f levels of neptunium too high and the empty ones too low, so the real gap may be much wider than r²SCAN's, as it was by 1.5 to 2 eV in our tests of three dioxides.", "With spin–orbit coupling a gap in r²SCAN+rVV10 is usually too narrow, so it needn't be nearer the real one than the gap without.", "r²SCAN+rVV10 can choose the wrong magnetic order, or give one to a crystal that really has none."], "caution": "Some of these results are doubtful; see the notes after them.", "values": {"electron_mass_mₑ": "over 50", "electron_masses_by_direction_mₑ": {"at 16° from [101]": "over 50", "along b": "over 50", "at 18° from [10−1]": "over 50"}, "electron_density_of_states_mass_mₑ": 13, "effective_density_of_conduction_states_at_300_K_per_cm3": 1.2e+21, "conduction_bottom_at": "Γ", "distance_to_the_next_conduction_band_of_its_spin_eV": 0.0, "distance_to_the_conduction_bottom_of_the_other_spin_eV": 0.69, "hole_mass_mₑ": "over 50", "hole_masses_by_direction_mₑ": {"along b": "over 50", "at 7° from a": "over 50", "at 7° from the normal to the ab plane": "over 50"}, "hole_density_of_states_mass_mₑ": 17, "effective_density_of_valence_states_at_300_K_per_cm3": 1.8e+21, "valence_top_at": "Γ", "distance_to_the_next_valence_band_of_its_spin_eV": 0.0, "distance_to_the_valence_top_of_the_other_spin_eV": 1.51}, "structure": {"cell": {"a": 7.465, "b": 8.593, "c": 12.889, "beta": 121.21}, "sites": [["K", "2a", 0, 0, 0], ["Tl", "4e", 0.1993, 0.097, 0.743], ["Np", "2d", 0.5, 0, 0.5], ["Br", "4e", 0.1241, 0.1663, 0.4454], ["Br", "4e", 0.2792, 0.7062, 0.4279], ["Br", "4e", 0.4105, 0.0618, 0.2573]], "relaxed_in": "r²SCAN+rVV10", "starting_structure": "a calculated one from the Alexandria database"}, "ground_state": {"method": "r²SCAN+rVV10", "program": "dft", "energy_above_hull_meV_per_atom": 46, "magnetic_order": "ferromagnetic", "kind_of_order_is_decided_in_this_method": false}, "notes_on_the_results": {"notes": ["Electrons, whose edge lies at Γ: 100 mₑ at 16° from [101], 130 along b and 190 at 18° from [10−1], with a harmonic mean of 130. Their density-of-states mass, that of one band with both spins which would hold as many carriers as all their valleys do, is 12.9 mₑ. At the edge's own wavevector, the next band of its spin lies 0.05 eV higher. Among the states within 0.1 eV of the edge, that vertical distance falls to zero. The other spin's edge lies about 0.69 eV higher.", "Holes, whose edge lies at Γ: 220 mₑ along b, 300 at 7° from a and 650 at 7° from the normal to the ab plane, with a harmonic mean of 320. Their density-of-states mass, that of one band with both spins which would hold as many carriers as all their valleys do, is 17.5 mₑ. Two bands of one spin meet at the edge, to within 5 meV. The other spin's edge lies about 1.51 eV lower.", "The gap of these bands, 1.90 eV, is well under HSE06's, 3.70, so their edges may be other states than the real ones, or have other shapes.", "The interpolation failed our checks on a uniform k-mesh of 80 points, so these masses are from one of 224, with any finer points near the band edges.", "The remaining notes are on the crystal's structure and ground state.", "The magnetic order is undecided, since the lowest states are too close to rank with confidence."], "on_the_method": {"known_error": "We have no test on magnets or on bands as narrow as its electrons' and holes', whose masses depend strongly on the functional, and whose real carriers often hop as small polarons."}}, "run_times": {"this_property": ["r²SCAN+rVV10 single point with band energies, 8 runs (20 atoms, 72 k-points, spin-polarised): from 2.8 min (bands at 43 k-points) to 12 min (bands at 320 k-points) on 16 vCPUs (Intel Xeon), summing to 55 min.", "BoltzTraP2, band interpolation and Boltzmann transport, 2 runs (20 atoms, 14 bands): 3 s (28 irreducible k-points) and 4 s (88 irreducible k-points) on 4 vCPUs (AMD EPYC).", "Together these used 15 vCPU-hours."]}}